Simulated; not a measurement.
{"formula": "Sr(OH)2", "space_group": "Pnma", "property": "surface energy and band edges", "of": {"face": "(1 0 1)", "termination": "half a plane of O, with 2 H at 0.49 Å beneath it as cut"}, "method": {"name": "r²SCAN on a slab, with HSE06 for the band edges that are marked so", "program": "our DFT code", "known_error": "In our tests on ten faces, ionisation energies were on average 0.4 eV off in HSE06 and 0.8 in r²SCAN, and up to 1.1 and 1.7 too low (MgO), and seven faces' affinities 0.3 and 0.4 eV off on average, and up to 0.9 and 1.2; the surface energy is untested."}, "notes": ["The band edges are the crystal's own, and leave out the face's states in the gap.", "The cut leaves half of one plane on each side, and a face that ends in a whole plane can have very different values.", "The cut breaks 8.9 Sr–O (2.52 to 2.73 Å) bonds per nm², besides 8.9 H···O (1.95 Å) hydrogen bonds, for the two new faces together.", "The slab is bare and stoichiometric. A learned potential (PET-OMat) chose its cut and starting positions, from which r²SCAN relaxed it, with its middle held. A reconstruction may have been missed.", "The remaining notes are on the crystal's structure and ground state.", "The gap in r²SCAN is typically 20 to 30% too narrow, by our tests."], "caution": "Some of these results are doubtful; see the notes after them.", "structure": {"cell": {"a": 9.833, "b": 3.915, "c": 6.041}, "sites": [["Sr", "4c", 0.1602, 0.25, 0.102], ["O", "4c", 0.3737, 0.25, 0.8706], ["O", "4c", 0.3939, 0.25, 0.3473], ["H", "4c", 0.4093, 0.25, 0.1885], ["H", "4c", 0.4717, 0.25, 0.8718]], "relaxed_in": "r²SCAN", "starting_structure": "a calculated one from the Materials Project", "slab": {"atoms": 80, "thickness_A": 20.6, "surface_cell": {"a": 3.92, "b": 11.54, "gamma": 90.0}}}, "values": {"surface_energy_J_per_m2": 0.33, "ionisation_energy_eV": 5.73, "electron_affinity_eV": 0.95, "ionisation_energy_hse06_eV": 6.54, "electron_affinity_hse06_eV": 0.62, "gap_at_face_eV": 4.32, "filled_surface_states_above_valence_top_eV": 0.28, "empty_surface_states_below_conduction_bottom_eV": 0.19, "tensile_surface_stress_averaged_over_directions_N_per_m": 0.0, "outer_atoms_move_out_from_slab_middle_A": {"O": 0.04}}, "ground_state": {"method": "r²SCAN", "program": "our DFT code", "energy_above_hull_meV_per_atom": 0, "magnetic_order": "none"}, "notes_on_the_results": {"notes": ["Relaxing moves H atoms by up to 1.7 Å, so the values are of a face that has rearranged, and may no longer end as it was cut.", "The lowest of the face's empty states lies only 1.14 eV under the vacuum level, and so may reach well outside the face.", "The remaining notes are on the crystal's structure and ground state.", "An estimate puts this formula's other structure higher. It rests on a stored DFT result in ABINIT's r²SCAN, shifted by a fit to the scale of our DFT code's r²SCAN. Only the shift depends on a structure that a learned potential relaxed."]}, "run_times": {"this_property": ["The learned potential PET-OMat, first guess at the structure, which DFT may not use (20 atoms): 10 s on 4 vCPUs (AMD EPYC).", "The learned potential PET-OMat, screening and relaxations of candidate slabs, 4 runs (at most 128 atoms): from 92 s (1 face) to 15 min (13 faces) on 16 vCPUs, summing to 26 min.", "Our DFT code, r²SCAN relaxation in a fixed cell, 6 runs (cell with vacuum): from 11 s (40 atoms, 15 k-points, 6 steps) to 35 s (60 atoms, 10 k-points, 6 steps) on 16 vCPUs (AMD EPYC), summing to 2.1 min.", "Our DFT code, r²SCAN single point, 7 runs (cell with vacuum): from 11 s (40 atoms, 24 k-points) to 25 s (80 atoms, 12 k-points) on 16 vCPUs, summing to 2.2 min.", "Our DFT code, r²SCAN single point, 5 runs: from 9 s (20 atoms, 72 k-points) to 30 s (40 atoms, 8 k-points, cell with vacuum) on 4 vCPUs (AMD EPYC), summing to 80 s.", "Our DFT code, r²SCAN single point with band energies, 3 runs (cell with vacuum): from 36 s (60 atoms, 24 k-points, bands at 26 k-points) to 56 s (60 atoms, 18 k-points, bands at 21 k-points) on 16 vCPUs (AMD EPYC), summing to 2.3 min.", "Our DFT code, r²SCAN single point with band energies, 2 runs (20 atoms, bands at 1 k-point): 8 s (30 k-points) and 8 s (54 k-points) on 4 vCPUs (AMD EPYC).", "Our DFT code, HSE06 single point with band energies (20 atoms, 30 k-points, bands at 2 k-points): 14 s on 16 vCPUs (AMD EPYC).", "Our DFT code, HSE06 single point, 3 runs (8 k-points, cell with vacuum): from 23 s (40 atoms) to 87 s (60 atoms) on 16 vCPUs (AMD EPYC), summing to 2.8 min.", "Together these used 9.7 vCPU-hours.", "These runs were for 3 cuts of its faces together."]}}